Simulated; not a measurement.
{"formula": "C10H8FNO2S", "space_group": "P-1", "property": "Bader charges", "method": {"name": "r²SCAN+rVV10, with Bader's analysis of the density", "program": "our DFT code", "known_error": "In our tests on over 100 crystals, our DFT code's and VASP's mean charges of an element differed by 0.01 e in the median, and by about 0.3 e at most, in perchlorates, where our DFT code's match a calculation with all the electrons."}, "notes": ["Sites are numbered by element in the order of the structure's list, and are given only where an element's atoms differ by 0.05 e or more.", "A Bader charge is not an oxidation state: in a salt it's usually smaller, and in an alloy it also counts how the atoms share the space.", "Our own script averages the atoms' charges, and gives any maximum of the density on a bond between two like atoms of a non-metal or metalloid to those atoms.", "The remaining notes are on the crystal's structure and ground state.", "In a crystal of molecules, the gap in r²SCAN+rVV10 was typically 35 to 45% narrower than by G₀W₀ in our tests."], "structure": {"cell": {"a": 7.183, "b": 8.344, "c": 8.449, "alpha": 73.09, "beta": 81.44, "gamma": 72.94}, "sites": [["C", "2i", 0.0483, 0.2818, 0.355], ["C", "2i", 0.0741, 0.1748, 0.5193], ["C", "2i", 0.0928, 0.5374, 0.6699], ["C", "2i", 0.1464, 0.6702, 0.7221], ["C", "2i", 0.242, 0.0392, 0.0494], ["C", "2i", 0.2718, 0.8749, 0.0272], ["C", "2i", 0.3093, 0.054, 0.1891], ["C", "2i", 0.3637, 0.7286, 0.145], ["C", "2i", 0.4038, 0.909, 0.3077], ["C", "2i", 0.429, 0.7457, 0.2849], ["H", "2i", 0.0483, 0.4302, 0.7588], ["H", "2i", 0.1373, 0.6553, 0.8543], ["H", "2i", 0.1715, 0.1535, 0.9576], ["H", "2i", 0.2245, 0.8646, 0.9157], ["H", "2i", 0.257, 0.7295, 0.648], ["H", "2i", 0.3868, 0.6005, 0.1273], ["H", "2i", 0.4583, 0.9231, 0.4143], ["H", "2i", 0.5009, 0.6318, 0.3764], ["O", "2i", 0.2165, 0.3919, 0.0679], ["O", "2i", 0.4224, 0.2624, 0.3109], ["N", "2i", 0.1028, 0.0885, 0.6524], ["S", "2i", 0.2682, 0.2606, 0.2205], ["F", "2i", 0.1841, 0.4966, 0.5283]], "relaxed_in": "r²SCAN+rVV10", "starting_structure": "a measured one from the Crystallography Open Database"}, "values": {"mean_charges_e": {"C": 0.12, "H": 0.11, "O": -1.37, "N": -1.25, "S": 2.68, "F": -0.68}, "charges_of_unlike_sites_e": {"C1": -0.09, "C2": 0.98, "C3": 0.59, "C4": -0.03, "C5": 0.0, "C6": -0.01, "C7": -0.22, "C8": -0.03, "C9": -0.02, "C10": -0.01, "H1": 0.14, "H2": 0.13, "H3": 0.09, "H4": 0.09, "H5": 0.14, "H6": 0.08, "H7": 0.1, "H8": 0.08}, "mean_basin_volumes_Å3": {"C": 10.2, "H": 6.2, "O": 18.2, "N": 22.1, "S": 6.7, "F": 14.2}}, "ground_state": {"method": "r²SCAN+rVV10", "program": "our DFT code", "energy_above_hull_meV_per_atom": 372, "magnetic_order": "none"}, "run_times": {"this_property": ["Our DFT code, r²SCAN+rVV10 single point with Bader charges (46 atoms, 96 k-points): 29 s on 16 vCPUs (AMD EPYC)."]}}